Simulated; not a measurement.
{"formula": "HfMn10Si2", "space_group": "Cmcm", "property": "plasma frequency and Fermi velocity", "method": {"name": "r²SCAN", "program": "The DFT code and BoltzTraP2 26.3.1", "known_error": "In our tests on 28 metals, its plasma frequencies missed the measured ones by 13% in the median and were mostly too high, most of all in the magnets Fe and FeSn, at 1.7 and 2.6 times the measured."}, "notes": ["BoltzTraP2 interpolated the bands from 704 irreducible k-points. The sums over the Fermi surface are at 300 K, without spin–orbit coupling. The plasma frequency is Drude's, unscreened. All electrons are taken to have one mean free path λ, which isn't calculated. Correlations that make electrons heavier are left out.", "These are the figures of the magnetic order that is given, and can change much with that order.", "The remaining notes are on the crystal's structure and ground state.", "r²SCAN can give a metal moments that are too large, or that the real one lacks, and can choose the wrong order.", "r²SCAN's large moments on Mn made several metals' volumes over 5% too large in our tests."], "caution": "The crystal's structure or ground state is in some doubt; see the notes after the results.", "structure": {"cell": {"a": 8.638, "b": 9.88, "c": 8.424}, "sites": [["Hf", "4c", 0, 0.1212, 0.25], ["Mn", "8e", 0.22, 0, 0], ["Mn", "8f", 0, 0.1552, 0.5982], ["Mn", "8f", 0, 0.3854, 0.0771], ["Mn", "8g", 0.1523, 0.6238, 0.25], ["Mn", "8g", 0.2658, 0.867, 0.25], ["Si", "8d", 0.25, 0.25, 0]], "relaxed_in": "r²SCAN", "starting_structure": "a calculated one from the Alexandria database"}, "values": {"plasma_frequency_eV": 1.67, "rms_fermi_velocity_1e5_m_per_s": 1.62, "resistivity_times_mean_free_path_1e-16_ohm_m2": 31.6, "lowest_plasma_frequency_eV": 1.31, "highest_plasma_frequency_eV": 1.91, "resistivity_times_mean_free_path_along_best_axis_1e-16_ohm_m2": 25.1, "resistivity_times_mean_free_path_along_worst_axis_1e-16_ohm_m2": 47.2, "spin_polarisation_of_current_percent": 4}, "ground_state": {"method": "r²SCAN", "program": "dft", "energy_above_hull_meV_per_atom": 86, "magnetic_order": "ferrimagnetic", "kind_of_order_is_decided_in_this_method": false}, "notes_on_the_results": {"notes": ["The plasma frequency is 1.91 eV along b, 1.75 along c and 1.31 along a, with a root mean square of 1.67.", "The resistivity times λ is 25.1 × 10⁻¹⁶ Ω m² along b, 29.6 along c and 47.2 along a, with a harmonic mean of 31.6.", "The mean plasma frequency is 1.21 eV for the majority spin and 1.16 eV for the minority spin, which add in squares. In these sums the two spins have 0.35 and 0.21 states per eV and atom, with root-mean-square velocities of 1.48 and 1.82 × 10⁵ m/s. With one relaxation time, the current's spin polarisation is 4%, in favour of the majority spin.", "The remaining notes are on the crystal's structure and ground state.", "The magnetic order is undecided, since the lowest states are too close to rank with confidence."]}, "run_times": {"this_property": ["r²SCAN single point with band energies, 13 runs (26 atoms, 256 k-points, spin-polarised): from 58 s (bands at 130 k-points) to 6.8 min (bands at 235 k-points) on 16 vCPUs, summing to 37 min.", "BoltzTraP2, band interpolation and Boltzmann transport, 4 runs (26 atoms): from 5 s (26 bands, 48 irreducible k-points) to 7 s (26 bands, 704 irreducible k-points) on 4 vCPUs (AMD EPYC), summing to 23 s.", "Together these used 10 vCPU-hours."]}}